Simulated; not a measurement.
{"formula": "Na5ICl4", "space_group": "I4/m", "property": "relaxed structure and formation energy", "method": {"name": "r²SCAN+rVV10", "program": "dft"}, "notes": ["A learned potential took the relaxation's first steps, and DFT finished it. No distortion of lower symmetry was looked for, except any that an order of spins or orbitals brings, so the crystal may be unstable against one.", "The values with spin–orbit coupling rest on a further run, with no atom moved. All the others leave it out.", "The hull is built from a list of measured and predicted phases of these elements, in the same method. Most of those were relaxed by a learned potential and then loosely by DFT, which in a few left the potential's cell as it was.", "A label such as Na1 counts that element's sites, in the structure's order.", "The formation energy is relative to bcc Na, solid I₂ and Cl₂ molecules.", "Our list of phases has no other structure of this formula, so none was compared.", "The gap of a halide in r²SCAN+rVV10 is typically 25 to 35% too narrow, by our tests.", "With spin–orbit coupling a gap in r²SCAN+rVV10 is usually too narrow, so it needn't be nearer the real one than the gap without."], "structure": {"cell": {"a": 9.086, "c": 5.806}, "sites": [["Na", "2a", 0, 0, 0], ["Na", "8h", 0.1813, 0.3895, 0], ["I", "2b", 0, 0, 0.5], ["Cl", "8h", 0.1041, 0.6965, 0]], "relaxed_in": "r²SCAN+rVV10", "before_relaxation": {"source": "a calculated one from the Alexandria database", "space_group": "I4/m", "cell": {"a": 9.277, "c": 5.932}, "sites": [["Na", "2a", 0, 0, 0], ["Na", "8h", 0.1809, 0.3887, 0], ["I", "2b", 0, 0, 0.5], ["Cl", "8h", 0.1042, 0.6958, 0]]}}, "values": {"formation_energy_eV_per_atom": -1.979, "energy_above_hull_meV_per_atom": 34, "cohesive_energy_eV_per_atom": 3.22, "band_gap_eV": 5.2, "gap_is_direct": false, "least_direct_gap_eV": 5.22, "density_g_per_cm3": 2.66, "volume_Å3_per_atom": 23.97, "magnetic_order": "none", "formation_energy_with_spin_orbit_eV_per_atom": -1.975, "band_gap_with_spin_orbit_eV": 5.0, "least_direct_gap_with_spin_orbit_eV": 5.0, "dimensions_of_bonding": 3, "is_polar": false, "nearest_neighbours_Å": {"Na–Cl": 2.71, "Na–I": 2.9}, "neighbours": {"Na1": "2 I at 2.90 Å and 4 Cl at 2.91 Å [NaI₂Cl₄ octahedron]", "Na2": "5 Cl at 2.71 to 2.91 Å and 1 I at 3.06 Å [NaCl₅I octahedron, angles 85 to 96°]", "I": "6 Na (2 at 2.90 and 4 at 3.06 Å)", "Cl": "6 Na at 2.71 to 2.91 Å"}, "shortest_distances_of_other_pairs_Å": {"Na–Na": 3.86}, "lowest_mixture_of_other_formulas": [{"formula": "NaCl", "space_group": "Fm-3m", "share_of_atoms": 0.8, "formation_energy_eV_per_atom": -2.147, "structure_is_from": "the Materials Project"}, {"formula": "NaI", "space_group": "Fm-3m", "share_of_atoms": 0.2, "formation_energy_eV_per_atom": -1.472, "structure_is_from": "the Materials Project"}], "energy_above_that_mixture_meV_per_atom": 34}, "notes_on_the_results": {"notes": ["Through its 2 I and 4 Cl, Na1 shares edges with 12 Na, and corners with 6 Na (Na–Cl/I–Na 175 to 180°). Through its 1 I and 5 Cl, Na2 shares edges with 12 Na, and corners with 6 Na (Na–Cl/I–Na 174 to 180°).", "The relaxed crystal is itself among the listed phases, one from Alexandria.", "No moments survive from a start with parallel spins.", "The band gap is indirect, from the zone-boundary point k = (0.5, 0.5, 0) to Γ. The least direct gap lies at Γ. Here k is in the reciprocal axes of the conventional cell."], "on_the_method": {"known_error": "On compounds with a large volume per atom in our tests, it missed measured formation enthalpies by 0.06 eV per atom and volumes by 1.7% on average. Its competing phases and elements may have used any of our builds. Put on one zero, their energies agreed within 0.13 meV per atom in nine of ten, but about one magnetic run in fifty ended in another state."}}, "run_times": {"relaxation_and_ground_state": ["The learned potential PET-MAD, first guess at the structure, which DFT may not use (10 atoms): 8 s on 4 vCPUs (AMD EPYC).", "r²SCAN+rVV10 single point, 3 runs (10 atoms): from 12 s (160 k-points) to 15 s (45 k-points, spin-polarised) on 4 vCPUs (Intel Xeon), summing to 39 s.", "r²SCAN+rVV10 relaxation (10 atoms, 45 k-points, 4 steps): 18 s on 4 vCPUs (Intel Xeon).", "r²SCAN+rVV10 single point with band energies, 2 runs (10 atoms, 45 k-points): 8 s (bands at 9 k-points) and 12 s (bands at 42 k-points) on 4 vCPUs (Intel Xeon).", "r²SCAN+rVV10+SOC single point with band energies, 2 runs (10 atoms, 32 k-points): 3 s (bands at 7 k-points) and 6 s (with a search for the band edges over many further k-points) on 16 vCPUs (AMD EPYC).", "Together these used 8.1 vCPU-minutes."]}}